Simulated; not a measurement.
{"formula": "GdScCCl2", "space_group": "P3m1", "property": "magnetocrystalline anisotropy and orbital moments", "method": {"name": "r²SCAN with spin–orbit coupling, in the projected form, by second variation, and then self-consistently", "program": "dft", "known_error": "On insulators of Gd and Eu in our tests, the results that passed our checks missed the measured anisotropy by up to 0.4 meV for each such atom. r²SCAN has no unique form for spins that can tilt. On 60 random magnets with small cells, in the DFT code but with older PAW data and coarser k-meshes, the spin–orbit part in its multicollinear form, which we trust less, differed from the projected form's by a median of 21%, and had the other sign for 6."}, "notes": ["These values belong to the calculated collinear order, which may well not be the real one, and another order would have others.", "A half-filled f shell has next to no orbital moment, so its own anisotropy is small. In our tests on gadolinium and on compounds of it and of europium, the results that passed our checks missed the measured anisotropy by up to 0.4 meV for each such atom in insulators, in r²SCAN, and by up to 1.8 in metals, in PBEsol.", "The anisotropy is for 0 K, and includes the dipolar energy. We haven't tested the orbital moments against measurements.", "The remaining notes are on the crystal's structure and ground state.", "r²SCAN+rVV10 can choose the wrong magnetic order, or give one to a crystal that really has none."], "caution": "Some of these results are doubtful; see the notes after them.", "values": {"anisotropy_constant_MJ_per_m3": -0.52, "anisotropy_energy_meV_per_magnetic_atom": -0.33, "easy_plane_at_right_angles_to": "c", "direction_is_clear_of_the_known_error": false, "spin_magnetisation_T": 0.81, "orbital_moments_μB": {"spins along c": {"Gd": 0.01}, "spins along a": {"Gd": 0.011}}}, "structure": {"cell": {"a": 3.587, "c": 9.064}, "sites": [["Gd", "1a", 0, 0, 0], ["Sc", "1b", "1/3", "2/3", 0.2874], ["C", "1c", "2/3", "1/3", 0.1521], ["Cl", "1a", 0, 0, 0.463], ["Cl", "1b", "1/3", "2/3", 0.7979]], "relaxed_in": "r²SCAN+rVV10", "starting_structure": "a calculated one from the Open Quantum Materials Database"}, "ground_state": {"method": "r²SCAN+rVV10", "program": "dft", "energy_above_hull_meV_per_atom": 46, "magnetic_order": "ferromagnetic", "kind_of_order_is_decided_in_this_method": false}, "notes_on_the_results": {"notes": ["Spin–orbit coupling is added to the collinear state by second variation, and then self-consistently. In r²SCAN the spin moments within atomic spheres are Gd 6.93, C −0.09 μB. Without spin–orbit coupling, and on a rough k-mesh, the gap is about 0.9 eV. With the coupling, the narrowest in the self-consistent runs is 0.87 eV.", "The spins come out lying in the plane at right angles to c. Along c they cost 0.326 meV per magnetic atom more, so K = −0.52 MJ/m³, to within about 0.02 from the k-points and their smearing. K is less than semilocal functionals can miss by for half-filled f shells, so which direction is easier isn't settled.", "In meV per magnetic atom, the energy along a less that along c is made of −0.011 from spin–orbit coupling in second variation, +0.002 from making it self-consistent and −0.316 from the dipolar fields between the atoms (without a sample's shape). Half the change in each element's spin–orbit energy is Gd +0.000, Sc −0.001, C +0.000, Cl −0.005. That splits what two elements cause together equally between them, and would add up to the first part if second order were exact. Here the shares add up to −0.006, which is far from it, so they are at best a rough guide to which element causes the anisotropy.", "Orbital moments are means over a site's atoms, projected on orthogonalised (Löwdin) atomic orbitals, in second variation, and positive where parallel to the atom's spin.", "The anisotropy field 2|K|/M would be 1.61 T, but no field, magnetic hardness or energy product is given as a value, since K's sign isn't settled.", "The dipolar part is summed over the spin density of the run without spin–orbit coupling. It leaves out each atom's field on itself, taking an atom to be all the points that lie nearest to it. With touching spheres as the atoms, it would be −0.319 meV per magnetic atom, in place of −0.316.", "In its projected form, r²SCAN sees the spin density only along the direction that is being tested, so a tilt of the spins away from that direction has no exchange field.", "The finest k-mesh has 1,152 points, with a smearing of 0.05 eV. The directions are compared by their free energies at that smearing. The PAW data and the cutoff, of 429 eV, are the defaults of the DFT code.", "The remaining notes are on the crystal's structure and ground state.", "The magnetic order is undecided, since the lowest states are too close to rank with confidence.", "The gap depends on the order: in r²SCAN+rVV10 and on the same k-points, another state, with opposed spins and no net moment, has a gap that is 0.05 eV wider.", "At its size, the gap in r²SCAN+rVV10 is typically 20 to 40% too narrow, by our tests, and can be under half the real one."]}, "run_times": {"this_property": ["r²SCAN single point (5 atoms, 144 k-points, spin-polarised): 7 s on 8 vCPUs (Intel Xeon).", "NumPy and SciPy, dipolar sum over the spin density: 2 s on 8 vCPUs (Intel Xeon).", "r²SCAN single point with force-theorem magnetic anisotropy, continued from the converged state (5 atoms, 144 k-points, 1,152-point k-mesh for the non-self-consistent bands, spin-polarised): 33 s on 8 vCPUs (Intel Xeon).", "r²SCAN+SOC single point, 2 runs (5 atoms, 1,152 k-points, non-collinear): 38 to 92 s each on 8 vCPUs (Intel Xeon).", "Together these used 23 vCPU-minutes."]}}